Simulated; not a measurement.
{"formula": "SrSb2Se4", "space_group": "Cmcm", "property": "refractive index and optical absorption", "method": {"name": "r²SCAN+rVV10 by independent particles, moved to HSE06's gap, without excitons, local fields, phonons or spin–orbit coupling", "program": "dft", "known_error": "In our tests on 54 crystals with direct gaps over 1.2 eV, it missed the refractive index measured below the gap by 3% on average, while Abbe numbers were about a quarter too high, and absorption near the edge was often only half the measured."}, "notes": ["If p, d or f levels of Sb form a band edge, spin–orbit coupling mixes them, which can brighten a weak or forbidden transition, though not one that parity forbids, and can shrink the spread between polarisations.", "Coordinates of k are in the reciprocal axes of the conventional cell.", "The remaining notes are on the crystal's structure and ground state.", "The ground state's two gaps alone don't show whether spin–orbit coupling has inverted the bands.", "With spin–orbit coupling a gap in r²SCAN+rVV10 is usually too narrow, unless the bands are inverted, so it needn't be nearer the real one than the gap without."], "caution": "Some of these results are doubtful; see the notes after them.", "structure": {"cell": {"a": 4.119, "b": 13.467, "c": 14.03}, "sites": [["Sr", "4c", 0, 0.1109, 0.25], ["Sb", "8f", 0, 0.3661, 0.0694], ["Se", "4a", 0, 0, 0], ["Se", "4c", 0, 0.4466, 0.25], ["Se", "8f", 0, 0.2711, 0.6164]], "relaxed_in": "r²SCAN+rVV10", "starting_structure": "a calculated one from the Alexandria database"}, "values": {"refractive_index_at_long_wavelengths": 4.17, "electronic_permittivity": 17.4, "refractive_index_at_589_nm": 4.43, "refractive_index_at_589_nm_by_polarisation": {"along a": 4.02, "along b": 4.43, "along c": 4.92}, "birefringence_at_long_wavelengths": 0.671, "birefringence_at_589_nm": 0.896, "abbe_number": null, "onset_of_direct_absorption_at_1_per_μm_eV": 0.75, "onset_above_band_gap_eV": 0.28, "onset_of_direct_absorption_at_10_per_μm_eV": 1.38, "direct_absorption_at_589_nm_per_μm": 34, "efficiency_of_an_ideal_solar_cell_0.5_μm_thick_by_direct_absorption_percent": 11.4}, "ground_state": {"method": "r²SCAN+rVV10", "program": "dft", "energy_above_hull_meV_per_atom": 62, "magnetic_order": "none"}, "notes_on_the_results": {"notes": ["Every transition is moved up by 0.19 eV, which makes the least direct gap 0.46 eV, as in HSE06. That is also its band gap.", "The transition across r²SCAN+rVV10's least direct gap, at the zone-boundary point k = (0, 1, 0), is weak: its Kane energy 2|p|²/m is 0.70 eV, as a mean over polarisations (0.00 along a, 2.1 along b and 0.00 along c). The first transition at that point whose mean Kane energy is 1 eV or more lies 0.40 eV higher.", "Some polarisation reaches 1 per μm at 0.57 eV, and at 0.80 eV all of them do, a spread of 0.24 eV. By axis, it is first reached at 0.80 eV along a, 0.57 eV along b and 0.74 eV along c.", "Up to 7 eV, the mean ε₂, smoothed by 0.1 eV, has a peak of 23 at 3.1 eV.", "Light of 589 nm lies above the direct gap, so the index there is the real part of a complex one, which we haven't tested and which can change fast with the wavelength. The mean index rises by 0.2404 from 656 to 486 nm, for an Abbe number of 14.3, which doesn't count, since the crystal absorbs at or near those wavelengths.", "Sunlight (AM1.5G) offers 66.8 mA/cm² above the band gap of 0.46 eV, of which a film 500 nm thick on a mirror, with no reflection at its front, absorbs 59.4. With only the radiative loss of a perfect absorber with that gap, a film's efficiency would be 11.4%.", "Spin–orbit coupling, which is left out, narrows the least direct gap by 0.17 eV, and may move the onsets by as much. A solar cell's efficiency could be far from this one.", "Spin–orbit coupling may invert these bands, which would make this spectrum's edge false.", "The onsets share the error of HSE06's gap. In our tests on 27 semiconductors to which it gave under 1 eV, HSE06 missed the measured gap by 0.2 eV on average.", "The remaining notes are on the crystal's structure and ground state.", "In r²SCAN+rVV10, a gap as narrow as this crystal's is often half the real one, or less."]}, "run_times": {"this_property": ["HSE06 single point with band energies, 2 runs (14 atoms, 40 k-points, bands at 4 k-points): 29 to 34 s each on 32 vCPUs (AMD EPYC).", "r²SCAN+rVV10 single point with independent-particle optics (14 atoms, 96 k-points, 184 bands, k·p interpolation between the k-points): 2.4 min on 4 vCPUs (AMD EPYC).", "r²SCAN+rVV10 single point with independent-particle optics (14 atoms, 96 k-points, 1 k-point for the optics, 29 empty bands): 65 s on 4 vCPUs (AMD EPYC).", "Together these used 48 vCPU-minutes."]}}